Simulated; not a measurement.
{"capacitor": "A film of wurtzite ZnO (0001), 8 cation planes thick, at the polar bulk's lattice, between Ag(111) electrodes", "model": "It's a periodic stack at 0 K, which starts as one domain with abrupt, coherent interfaces, though the search may move their outermost anions. One slab of the electrode joins the film's top to the next image's bottom, which shorts the capacitor. The cell's area is 27.1 Å², each plane has 3 of the film's cations, and the electrodes are strained onto it. Unless a change is named, the film starts stoichiometric, in whole bilayers. Polarisation is counted from the flat, layered form's, so it points to the metal-polar face.", "method": "Plane-wave PAW DFT in VASP 6.6.1 at 520 eV, with 6 irreducible k-points, Gaussian smearing of 0.15 eV and no spin. For each face the learned potential PET-MAD proposed structures, from a basin-hopping search of the registry and the outermost atoms' places, at one orientation of the electrode. Where it found several low ones, they were ranked by three DFT steps each, in a film of 6 cation planes whose middle was held as in the bulk. The whole stack's atoms and its third cell vector were then relaxed in r²SCAN+rVV10, with PET-MAD proposing the steps. Every other method is a single point on that structure. A barrier is the distance from the Fermi level to the film's band edge, extrapolated to its outermost cations along the straight line of the electrostatic potential at its middle's atoms, whose slope is the field. In a polar (001) fluorite that line is fitted with a tail from each face, which falls to 31% a plane, so its field is the one that the middle would have without the faces' distortions. r²SCAN+rVV10's edges are those of a crystal that repeats the film's middle, on a Γ-centred mesh and without spin–orbit coupling. Each other method's edges are those, moved by its difference from r²SCAN+rVV10 in the bulk. r²SCAN+rVV10, PBEsol, LDA and RPBE, whose gaps are too small, are each self-consistent in the whole stack. The values with HSE06's edges keep r²SCAN+rVV10's potential and Fermi level in the stack. The polarisation is the Berry phase of the crystal that repeats the middle, and the displacement field adds the electrons' response to the film's field, by PBEsol's optical permittivity. A layer's offset is null where it lacks a fifth or more of the bulk's anions. A contact is a pair within 1.2 times the sum of its covalent radii, and isn't a bond where anions lie between two metals.", "known_errors": "These ideal interfaces miss our marks against measured ones, which are rough, oxidised and full of defects. Our 52 barriers with HSE06's edges are a mean of 0.6 eV (28%) off, counting three that we couldn't calculate as wholly wrong, and their changes between electrodes 0.47 eV (94%), with 71% of signs right. In GaN the Fermi level always came out too near the valence band, by up to 1.2 eV. In our own tests, HSE06 in the whole stack differed from its edges alone by a mean of 0.15 eV, and by up to 0.7 (25%). An electrode twice as thick moved two stacks' barriers by up to 0.07 eV (3%), and Quantum ESPRESSO matched VASP's PBEsol barriers to a mean of 0.01 eV (under 1%). The barriers' changes on switching also miss our mark. Eight are a mean of 0.7 eV (130%) from measured ones, which is worse than guessing no change. SrRuO₃'s screening length on BaTiO₃ is 2.1 and 3.4 times two measured ones. An electrode twice as thick moved two stacks' changes by 0.05 eV (14 and 10%). Faces of nearly the same energy can have very different barriers, and the search can miss a lower one. Between HfO₂, Hf₀.₅Zr₀.₅O₂ and ZrO₂ on one electrode, beyond the usual shift between those films, 30% of the barriers differed by over 0.25 eV (14% of their mean), and the worst by 2.5 eV, which can reverse the change on switching. So such a difference may come from the face that was found, and not from the film or electrode.", "numerical_checks": "The relaxation took 6 DFT points, and left a largest force of 0.022 eV/Å. A single point with spin ended with no moment over 0.05 µB. A finer k-mesh moves PBEsol's barriers by up to 0.167 eV (23.6% of its gap), and the voltage across the film from -0.280 to -0.261 V (by 7%).", "doubts": ["Some of these results are doubtful; see the notes after them."], "the_film's_bulk": {"lattice": "stress-free", "atoms_in_its_cell": 4, "that_cell's_r²SCAN+rVV10_edges_A": [3.227, 3.227, 5.199], "angles_deg": [90.0, 90.0, 120.0], "gaps_eV": {"r²SCAN+rVV10": 1.19, "PBEsol": 0.71, "LDA": 0.76, "RPBE": 0.91, "HSE06": 2.55}, "the_polar_phase's_r²SCAN+rVV10_polarisation_across_the_film_uC_per_cm2": 85.2, "its_PBEsol_optical_permittivity": 4.97}, "the_electrodes": {"crystal": "fcc Ag", "face": "Ag(111)", "r²SCAN+rVV10_bulk_a_b_c_A": [4.084, 4.084, 4.084], "principal_strains_to_fit_the_film_percent": [-3.2, -3.2], "atomic_planes": 5, "atoms_in_its_first_plane": {"Ag": 4}}, "on_switching": {"about": "The downward state is the upward one inverted. Each polarity has its own lowest interfaces, so these include any change in their bonding or registry, which a real electrode may not follow. The effective screening length is ε₀ times the barrier's change over the displacement field's, and is negative where that bonding outweighs the imperfect screening.", "either_electrode": {"electron_barrier_with_the_polarisation_pointing_away_less_towards_it_eV": {"r²SCAN+rVV10": 0.35, "PBEsol": 0.28, "LDA": 0.29, "RPBE": 0.31, "the_methods_agree_in_sign": "yes", "PBEsol_on_a_finer_k-mesh": 0.26}, "r²SCAN+rVV10_effective_screening_length_A": 0.018}}, "polarised_upwards": {"outcome": "It stays polar, with 99% of the bulk's polarisation across its middle.", "between_the_outermost_cation_planes_A": 18.23, "barriers_at_the_bottom_and_top_eV": {"HSE06's edges on r²SCAN+rVV10's line-up": {"for_electrons": [0.43, 0.09], "for_holes": [2.12, 2.47]}, "r²SCAN+rVV10": {"for_electrons": [-0.01, -0.36], "for_holes": [1.2, 1.55]}, "PBEsol": {"for_electrons": [-0.28, -0.56], "for_holes": [0.99, 1.27]}, "LDA": {"for_electrons": [-0.24, -0.54], "for_holes": [1.0, 1.29]}, "RPBE": {"for_electrons": [-0.13, -0.44], "for_holes": [1.05, 1.36]}, "PBEsol_on_a_finer_k-mesh": {"for_electrons": [-0.13, -0.39], "for_holes": [0.84, 1.1]}}, "upward_field_in_the_film_MV_per_cm": {"r²SCAN+rVV10": -1.9, "PBEsol": -1.5, "LDA": -1.6, "RPBE": -1.7}, "r²SCAN+rVV10_in_the_middle": {"upward_polarisation_of_its_structure_at_no_field_uC_per_cm2": 84.2, "upward_displacement_field_uC_per_cm2": 83.4, "strain_across_the_film_percent": -0.1}, "r²SCAN+rVV10_cation_planes_from_the_bottom": {"height_A": [0.0, 2.59, 5.19, 7.79, 10.39, 12.98, 15.58, 18.23], "cations'_offset_above_their_layer's_anions_A": [0.63, 0.62, 0.62, 0.62, 0.62, 0.62, 0.62, 0.67], "that_offset_in_the_bulk_A": [0.63, 0.63, 0.63, 0.63, 0.63, 0.63, 0.63, 0.63], "states_at_the_Fermi_level_per_eV_and_cation": [0.008, 0.00067, 4.3e-05, 7.5e-06, 3.1e-05, 0.00033, 0.0068, 0.057], "cations'_mean_Bader_charge_e": [1.25, 1.27, 1.27, 1.27, 1.27, 1.27, 1.26, 1.08]}, "r²SCAN+rVV10_interfaces": {"bottom": {"outermost_cations_to_the_electrode's_first_plane_A": 2.78, "that_plane's_buckling_A": 0.08, "outermost_non-metals'_heights_beyond_those_cations_A": {"O": [0.61, 0.61, 0.65]}, "contacts_from_the_film_to_the_electrode": [{"pair": "O–Ag", "per_nm2": 11.1, "shortest_and_mean_A": [2.33, 2.36]}, {"pair": "Zn–Ag", "per_nm2": 11.1, "shortest_and_mean_A": [2.9, 2.97]}], "Bader_charge_of_the_electrode's_nearer_half_e_per_nm2": 2.94, "outermost_non-metals'_mean_Bader_charges_e": {"O": -1.21}, "search": "PET-MAD relaxed 192 structures, and DFT tried 3. In J/m² over the chosen one they had 0.01, 0.00, 0.01 in r²SCAN+rVV10, roughly, and -0.00, 0.00, 0.01 on PET-MAD."}, "top": {"outermost_cations_to_the_electrode's_first_plane_A": 2.39, "that_plane's_buckling_A": 0.13, "outermost_non-metals'_heights_beyond_those_cations_A": {"O": [-0.67, -0.67, -0.67]}, "contacts_from_the_film_to_the_electrode": [{"pair": "Zn–Ag", "per_nm2": 25.9, "shortest_and_mean_A": [2.64, 2.77]}], "Bader_charge_of_the_electrode's_nearer_half_e_per_nm2": -1.39, "outermost_non-metals'_mean_Bader_charges_e": {"O": -1.25}, "search": "PET-MAD relaxed 192 structures, and DFT tried 2. In J/m² over the chosen one they had 0.00, 0.01 in r²SCAN+rVV10, roughly, and 0.00, 0.02 on PET-MAD."}}, "r²SCAN+rVV10_structure": {"formula": "O24Zn24Ag20", "cell_A": [[0.0, 5.59, 0.0], [-4.841, 2.795, 0.0], [-1.694, -0.777, 33.038]], "atoms_x_y_z_A": "Ag -2.97 7.28 -5.17; Ag -2.97 4.50 -5.16; Ag -0.53 5.88 -5.15; Ag -0.55 3.08 -5.15; Ag -2.13 5.92 -2.80; Ag -2.19 3.11 -2.80; Ag -4.58 7.25 -2.79; Ag -4.57 4.49 -2.73; O -3.13 3.67 -0.65; O -1.51 0.87 -0.61; O -4.74 6.46 -0.61; Zn -4.74 2.74 0.00; Zn -1.52 2.74 0.00; Zn -3.12 5.53 0.00; O -1.51 2.74 1.97; O -4.74 2.75 1.98; O -3.12 5.54 1.98; Zn -1.51 0.88 2.59; Zn -4.74 6.47 2.59; Zn -3.12 3.68 2.60; O -1.52 0.88 4.57; O -4.74 6.47 4.57; O -3.13 3.67 4.58; Zn -4.74 2.74 5.19; Zn -1.51 2.74 5.19; Zn -3.13 5.53 5.19; O -4.74 2.75 7.17; O -1.52 2.75 7.17; O -3.13 5.55 7.17; Zn -1.52 0.89 7.79; Zn -3.13 3.69 7.79; Zn -4.74 6.48 7.79; O -4.74 6.48 9.76; O -1.51 0.89 9.77; O -3.13 3.68 9.77; Zn -4.74 2.75 10.39; Zn -1.51 2.75 10.39; Zn -3.13 5.55 10.39; O -4.73 2.74 12.37; O -1.50 2.75 12.37; O -3.12 5.54 12.37; Zn -1.50 0.88 12.97; Zn -3.11 3.67 12.97; Zn -4.73 6.47 13.00; O -1.51 0.88 14.95; O -3.12 3.67 14.95; O -4.73 6.47 14.99; Zn -4.73 2.76 15.58; Zn -1.52 2.73 15.58; Zn -3.10 5.53 15.58; O -4.74 2.77 17.56; O -1.54 2.73 17.56; O -3.11 5.53 17.56; Zn -4.74 6.47 18.07; Zn -1.52 0.88 18.31; Zn -3.13 3.67 18.31; Ag -2.32 5.08 20.58; Ag -4.75 3.69 20.59; Ag -2.33 2.29 20.59; Ag -4.75 6.48 20.72; Ag -1.48 0.89 23.02; Ag -3.90 2.30 23.07; Ag -3.90 5.08 23.07; Ag -1.48 3.69 23.08; Ag -3.07 6.49 25.47; Ag -0.66 2.30 25.47; Ag -0.66 5.10 25.47; Ag -3.08 3.69 25.48"}}, "notes_on_the_results": {"doubts": ["In this stack, a finer k-mesh moves PBEsol's barriers by up to 0.167 eV (23.6% of its gap), and the voltage across the film from -0.280 to -0.261 V (by 7%).", "In this stack, in r²SCAN+rVV10 a band edge at a face is within 0.3 eV of the Fermi level or past it, so carriers may spill into the film and screen it more than they would with the true gap."]}, "run_times": ["r²SCAN+rVV10 relaxation of the film's bulk crystal in VASP (4 atoms): 208 s on 32 vCPUs (AMD EPYC).", "r²SCAN+rVV10, PBEsol, LDA, RPBE, TASK band edges of the film's bulk crystal in VASP (4 atoms): 60 s on 32 vCPUs (AMD EPYC).", "HSE06 band edges of the film's bulk crystal in VASP (4 atoms): 144 s on 32 vCPUs (AMD EPYC).", "r²SCAN+rVV10 Berry phases and PBEsol optical permittivity of the film's bulk crystal in VASP (4 atoms): 251 s on 32 vCPUs (AMD EPYC).", "r²SCAN+rVV10 relaxation of an electrode's bulk crystal in VASP (4 atoms): 285 s on 16 vCPUs (AMD EPYC).", "search for an interface's structure with the learned potential PET-MAD, 2 runs (44 atoms): 159 to 186 s each on 32 vCPUs (AMD EPYC, Intel Xeon).", "first relaxation of a capacitor with the learned potential PET-MAD, 5 runs (56 to 68 atoms): 10 to 15 s each on 8 vCPUs (AMD EPYC, Intel Xeon).", "r²SCAN+rVV10 relaxation of a capacitor in VASP, with steps from PET-MAD, 5 runs (56 to 68 atoms): 1,010 to 3,494 s each on 32 vCPUs (AMD EPYC, Intel Xeon).", "r²SCAN+rVV10 single point of a capacitor in VASP, with Bader charges by critic2 (68 atoms): 780 s on 32 vCPUs (AMD EPYC).", "PBEsol, LDA, RPBE single points of a capacitor in VASP (68 atoms): 593 s on 32 vCPUs (AMD EPYC).", "PBEsol single point of a capacitor in VASP (68 atoms): 443 s on 32 vCPUs (Intel Xeon).", "r²SCAN+rVV10 single point of a capacitor with spin in VASP (68 atoms): 1,962 s on 32 vCPUs (Intel Xeon).", "r²SCAN+rVV10 band edges and Berry phase of a crystal that repeats the film's middle in VASP (4 atoms): 32 s on 32 vCPUs (Intel Xeon)."]}